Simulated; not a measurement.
{"formula": "VMoPt2", "space_group": "P4/mmm", "property": "Bader charges", "method": {"name": "r²SCAN, with Bader's analysis of the density", "program": "our DFT code", "known_error": "In our tests on over 100 crystals, our DFT code's and VASP's mean charges of an element differed by 0.01 e in the median, and by about 0.3 e at most, in perchlorates, where our DFT code's match a calculation with all the electrons."}, "notes": ["A Bader charge is not an oxidation state: in a salt it's usually smaller, and in an alloy it also counts how the atoms share the space.", "Our own script averages the atoms' charges, and gives any maximum of the density on a bond between two like atoms of a non-metal or metalloid to those atoms.", "Electrons between the atoms, as in an electride, count as an atom's unless the density has a maximum there.", "The values leave out spin–orbit coupling.", "The remaining notes are on the crystal's structure and ground state.", "r²SCAN can give a metal moments that are too large, or that the real one lacks, and can choose the wrong order."], "values": {"mean_charges_e": {"V": 1.15, "Mo": 0.71, "Pt": -0.93}, "mean_basin_volumes_Å3": {"V": 9.6, "Mo": 13.8, "Pt": 17.7}}, "structure": {"cell": {"a": 3.819, "c": 4.033}, "sites": [["V", "1a", 0, 0, 0], ["Mo", "1c", 0.5, 0.5, 0], ["Pt", "2e", 0, 0.5, 0.5]], "relaxed_in": "r²SCAN", "starting_structure": "a calculated one from the Alexandria database"}, "ground_state": {"method": "r²SCAN", "program": "our DFT code", "energy_above_hull_meV_per_atom": 58, "magnetic_order": "ferrimagnetic"}, "run_times": {"this_property": ["Our DFT code, r²SCAN single point with Bader charges (4 atoms, 3,456 k-points, spin-polarised): 96 s on 4 vCPUs (AMD EPYC)."]}}